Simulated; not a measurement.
{"formula": "BaMn2P2", "space_group": "I4/mmm", "property": "the elastic constants, and the bulk, shear and Young's moduli, in a hybrid", "method": {"name": "small strains in a hybrid, starting from the crystal as relaxed in HSEsol", "program": "dft", "run_in": "HSEsol", "as_run": ["The DFT code strained the relaxed crystal in HSEsol. Its stresses aren't corrected for its coarse k-mesh, since we make no such correction for a magnetic insulator."], "in_general": "The crystal is strained slightly along each independent direction, in the hybrid that relaxed it and its own magnetic order. Each cell's atoms are relaxed on a coarse k-mesh, and r²SCAN's change of stress on a fine one corrects for that, except in a magnetic or correlated insulator, or where a strain nearly closes r²SCAN's gap. The moduli are Hill's means at 0 K. The DFT code relaxes the crystal and each strained cell's atoms, and gives the stresses. Our own scripts combine them and fit the constants."}, "notes": ["The DFT code strained the relaxed crystal in HSEsol. Its stresses aren't corrected for its coarse k-mesh, since we make no such correction for a magnetic insulator."], "values": {"bulk_modulus_in_GPa": 56, "shear_modulus_in_GPa": 36, "Young's_modulus_in_GPa": 90}, "structure": {"cell": {"a": 4.049, "c": 12.985}, "sites": [["Ba", "2a", 0, 0, 0], ["Mn", "4d", 0, 0.5, 0.25], ["P", "4e", 0, 0, 0.3581]], "relaxed_in": "HSEsol", "starting_structure": "a measured one from the Crystallography Open Database"}, "notes_on_the_results": {"notes": ["Elastic constants in GPa (atoms relaxed under strains of about 1%, x along a and y in the plane of a and b): C₁₁ = 130, C₁₂ = 15.6, C₁₃ = 32.0, C₃₃ = 91.1, C₄₄ = 27.8, C₆₆ = 43.0.", "A polycrystal, by Hill's mean: bulk modulus 56.5 GPa, shear modulus 36.5 GPa, Young's modulus 90.0 GPa, Poisson's ratio 0.23."]}, "run_times": {"this_calculation": ["HSEsol relaxation in a fixed cell for the elastic constants, 5 runs (5 atoms, 72 k-points, spin-polarised): from 34 s (2 steps) to 4.3 min (6 steps) on 16 vCPUs, summing to 11 min."]}}